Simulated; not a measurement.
{"formula": "Na3MnBr6", "space_group": "C2/c", "property": "magnetic ground state among collinear orders", "method": {"name": "r²SCAN+U+rVV10 (U = 1.7 eV on Mn)", "program": "dft", "known_error": "On oxides and halides with a U in our tests, it told rightly whether a magnet has a net moment or is an antiferromagnet in 158 of 184, missed measured ordered moments by 0.3 μB on average, and gave an order to 10 of 11 that really have none. Its competing phases and elements may have used any of our builds. Put on one zero, their energies agreed within 0.13 meV per atom in nine of ten, but about one magnetic run in fifty ended in another state."}, "notes": ["The moments are spins alone, and a site's is that within a sphere whose radius is about 0.4 of its atom's shortest bond.", "A label such as Br3 counts that element's sites, in the structure's order.", "In our tests on five chlorides and bromides, the gap in r²SCAN with a U was up to 1.5 eV too narrow."], "caution": "Some of these results are doubtful; see the notes after them.", "structure": {"cell": {"a": 7.035, "b": 12.681, "c": 12.695, "beta": 92.48}, "sites": [["Na", "4e", 0, 0.0082, 0.25], ["Na", "8f", 0.0032, 0.3363, 0.961], ["Mn", "4e", 0, 0.3346, 0.25], ["Br", "8f", 0.1313, 0.1844, 0.1276], ["Br", "8f", 0.1582, 0.4759, 0.1287], ["Br", "8f", 0.2079, 0.1578, 0.6326]], "relaxed_in": "r²SCAN+U+rVV10 (U = 1.7 eV on Mn)", "starting_structure": "a calculated one from the Open Quantum Materials Database"}, "values": {"magnetic_order": "ferromagnetic", "kind_of_order_is_decided_in_this_method": true, "net_moment_μB_per_formula_unit": 4.0, "magnetisation_T": 0.16, "site_moments_μB": {"Mn": 4.05, "Br3": -0.09}, "list_of_orders_from_another_structure_or_filling": [{"order": "parallel spins", "energy_meV_per_magnetic_atom": 0}, {"order": "spins opposed in 2/3 of the Mn–Mn pairs at 7.19 Å and 1/3 at 7.54 Å", "energy_meV_per_magnetic_atom": 14.2}, {"order": "spins opposed in none of the Mn–Mn pairs at 7.19 Å and half at 7.54 Å", "energy_meV_per_magnetic_atom": 18.3}, {"order": "spins opposed in 2/3 of the Mn–Mn pairs at 7.19 Å and half at 7.54 Å", "energy_meV_per_magnetic_atom": 22}]}, "ground_state": {"method": "r²SCAN+U+rVV10", "program": "dft", "energy_above_hull_meV_per_atom": 63}, "notes_on_the_results": {"notes": ["By their coarse meshes of k-points, the list's energies can be several meV off.", "The runs in the list of orders had another structure, spin state or filling of the orbitals than the ground state, so their energies don't measure the coupling of its spins.", "The crystal's relaxation began in space group P-31c with 20 atoms in the primitive cell, and didn't keep that symmetry.", "This is the lowest state found from eight collinear starts. The list's distances and energies, per Mn, are from rougher runs with fewer k-points, on the structure to which parallel spins first relaxed. With the two compared states relaxed and with the full k-points, the best other state lies 2.6 meV per Mn higher. The list leaves out further states, from +29 up.", "Parallel spins gain 39 meV per Mn on leaving the crystal's symmetry, under which the electrons share a degenerate level's orbitals equally. That comes from filling some of those orbitals rather than others, together with the distortion, and mostly from the filling if the atoms hardly move.", "The electrons with a U may settle in several states, and this is the lowest that a search found in this cell."]}}